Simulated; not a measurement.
{"material": "amorphous Ge₂₈As₂₁Se₅₁", "nominal_atomic_percent": {"As": 21.0, "Ge": 28.0, "Se": 51.0}, "how_its_cells_were_made": "A learned potential (a NEP) cooled 6 melts of about 100 atoms (starting temperature 1200 K) at 0.7 K/ps, under 0.3 GPa, and another, PET-MAD, annealed them. VASP, in r²SCAN+rVV10 without spin, then relaxed each glass's atoms and volume at 0 K. The melts were cooled under a load, which was chosen to bring six trial glasses near their measured densities. So fast a quench leaves more disorder than a real glass has, and the composition may really crystallise or unmix.", "cell": "Number 4 of 6. One cell's values scatter about the glass's.", "atoms_in_the_cell": {"As": 22, "Ge": 29, "Se": 53}, "structure": {"method": "A learned potential's quench, last relaxed in r²SCAN+rVV10 by our DFT code.", "cubic_cell_side_angstrom": 14.562, "positions_angstrom": {"As": [[4.65, 8.08, 6.85], [13.45, 12.98, 9.25], [8.45, 0.37, 6.86], [14.42, 2.93, 1.74], [10.85, 9.71, 2.97], [12.49, 1.59, 9.5], [14.2, 6.44, 9.48], [12.38, 3.44, 7.9], [9.98, 6.62, 8.13], [1.72, 7.15, 8.32], [6.49, 3.11, 5.74], [12.59, 0.05, 7.59], [0.57, 7.77, 6.07], [5.82, 5.45, 13.62], [9.61, 14.39, 1.36], [4.63, 5.76, 7.94], [9.97, 3.11, 13.73], [0.75, 14.32, 2.04], [1.98, 13.79, 11.94], [9.35, 13.56, 8.7], [6.37, 5.2, 11.13], [11.26, 1.47, 0.48]], "Ge": [[10.75, 7.68, 10.27], [6.98, 10.99, 6.18], [4.04, 7.76, 4.47], [0.44, 8.12, 14.47], [9.04, 0.85, 3.55], [10.74, 4.6, 9.29], [12.58, 9.5, 10.31], [4.78, 1.67, 7.04], [0.98, 14.11, 8.6], [0.07, 12.75, 0.27], [8.22, 1.51, 12.94], [5.86, 13.87, 4.27], [10.92, 3.21, 2.16], [7.84, 8.64, 8.44], [10.13, 1.01, 9.92], [12.02, 10.01, 14.55], [10.93, 8.89, 6.01], [2.91, 11.51, 2.17], [3.28, 2.53, 3.77], [6.06, 8.16, 1.45], [9.3, 10.45, 12.06], [3.71, 6.81, 13.9], [2.98, 0.26, 1.0], [6.81, 1.57, 10.69], [7.24, 12.74, 9.89], [1.41, 10.79, 7.74], [0.63, 5.89, 11.77], [4.46, 10.08, 3.57], [0.95, 4.48, 0.05]], "Se": [[7.53, 0.29, 0.3], [2.07, 7.79, 12.4], [9.66, 10.11, 14.39], [7.38, 7.19, 14.28], [3.9, 2.4, 1.5], [1.67, 1.0, 10.32], [6.8, 1.62, 3.49], [4.85, 6.8, 10.18], [12.3, 10.37, 4.77], [8.91, 3.02, 9.51], [4.45, 4.2, 4.98], [12.07, 7.02, 6.96], [12.46, 12.13, 1.0], [1.01, 3.3, 3.84], [11.33, 5.58, 11.37], [1.31, 12.6, 3.56], [1.73, 11.05, 0.08], [2.46, 5.91, 1.17], [4.56, 13.13, 1.55], [13.71, 5.92, 13.73], [2.78, 12.63, 8.25], [11.17, 11.37, 11.0], [13.54, 9.5, 12.81], [14.28, 13.9, 12.8], [8.63, 8.34, 11.21], [6.32, 10.82, 8.68], [6.87, 8.43, 5.98], [5.51, 6.48, 3.04], [4.55, 11.49, 5.45], [5.04, 3.2, 11.16], [6.19, 14.11, 6.93], [1.77, 3.91, 12.42], [1.88, 6.68, 4.39], [3.13, 0.87, 13.27], [10.53, 2.51, 4.38], [10.19, 0.28, 12.17], [13.66, 11.25, 7.6], [9.27, 13.57, 5.06], [12.87, 4.65, 2.33], [2.07, 9.25, 9.4], [1.7, 9.83, 5.61], [3.63, 0.51, 4.99], [4.25, 8.95, 0.15], [5.4, 14.12, 10.56], [0.21, 0.76, 6.72], [6.8, 4.92, 7.69], [6.62, 10.22, 2.5], [9.65, 8.03, 4.2], [12.3, 8.3, 1.61], [7.5, 11.94, 12.12], [0.01, 4.31, 8.46], [9.81, 10.08, 7.69], [9.16, 4.37, 1.14]]}}, "density": {"method": "The volume that VASP's r²SCAN+rVV10 gave after the learned potential's quench.", "known_error": "It was about 4% under the measured density in 32 chalcogenide glasses and films.", "g_per_cm3": 4.27}, "thermal_conductivity": {"method": "Calculated by the harmonic theory of Allen and Feldman, in r²SCAN+rVV10 without spin, by our plane-wave PAW DFT code. That relaxed the cell's atoms again at its volume, to 0.003 eV/Å, and found its force constants by perturbation theory, at 300 eV and Γ. They were interpolated to 4×4×4 wavevectors, with the long-ranged forces of the Born charges. A mode's diffusivity sums its couplings to the others by the heat flux, and we gave that sum's delta function a Gaussian's standard deviation of 0.41 meV, which is four spacings of the lower half of the modes. The modes have Bose–Einstein statistics, and the structure is frozen at every temperature. Anharmonicity, the long free paths of sound waves, any electrons' heat and a film's interfaces are left out.", "known_error": "It usually reads low, and it failed its check on changes. For about 35 chalcogenide glasses and films at room temperature, it gave a median of about 0.75 of the measured value, and 0.6 to 1.15 for eight in ten. Most bulk selenides read about 0.7, as did Ge₂Sb₂Te₅, the best-measured film, while one laboratory's films and two Te-rich glasses mostly read high. It followed the changes among bulk Ge–Ga–Se glasses, but among like tellurides it did worse than assuming none. Other temperatures are unchecked, and many such glasses soften or crystallise below 600 K.", "at_300_k_w_per_m_k": 0.153, "along_x_y_and_z_at_300_k_w_per_m_k": [0.134, 0.149, 0.176], "by_temperature_w_per_m_k": {"100 K": 0.136, "150 K": 0.146, "200 K": 0.15, "250 K": 0.152, "300 K": 0.153, "400 K": 0.154, "500 K": 0.155, "600 K": 0.155}}, "dielectric_response": {"method": "Perturbation theory in r²SCAN+rVV10 by our DFT code, on one shifted k-point, with the ions' part from the harmonic modes at Γ. One soft mode can dominate that part in a cell.", "known_error": "These weren't checked against measurements, and defect levels in a quenched cell's gap can inflate them. In 99 chalcogenide cells the electronic constant was a median 6% above that of a method in VASP, and the static one 9%.", "electronic_dielectric_constant": 8.04, "static_dielectric_constant": 14.5, "mean_born_charges_e": {"As": 0.66, "Ge": 2.14, "Se": -1.45}}, "run_times": ["r²SCAN+rVV10 relaxation, perturbation theory with a field and Allen–Feldman sums in our DFT code (104 atoms): 1,395 s on 16 vCPUs (AMD EPYC)."]}